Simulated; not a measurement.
{"subject": "A step of wet etching: the Si–O bond of SiF–O at a corner of the cage Si₄O₆, whose other corners bear H, attacked in water by water, with 3 further water molecules", "context": "The cluster is a free molecule that stands for one site of SiO₂, with no lattice to hold it. The etchant is met in rinses and every aqueous bath. Clusters and etchants are crossed systematically, so this needn't be a workable etch, and one step's rate isn't a film's etch rate.", "cluster_smiles": "F[Si:1]12O[SiH]3O[SiH](O[SiH](O3)[O:2]1)O2", "etchant_smiles": "[OH2:3]", "numbered_atoms": "1 is the centre, 2 leaves it, and 3 or an atom like it attacks. Protons on N, O, S and halogens are free to move, so the names are of the starting forms.", "total_charge": 0, "method": {"search": "A learned potential (OrbMol-v2), with a correction for the solvent that we fitted to DFT, searched at random for the complexes, intermediates and saddles, with protons passing directly or by way of the other molecules. It kept only paths on which the named etchant breaks the named bond, though a water may bind the centre too, and which leave the cluster's other bonds whole. So an attack by another of the molecules, on another bond or on a capping group may be faster. Most of that search ran on a quicker network that we taught to copy the potential, which then refined the lowest. All structures are closed shells, so no path by way of radicals, or of the solid's own electrons and holes, was searched.", "structures_and_vibrations": "B3LYP-D4 in PySCF, in a C-PCM continuum of water with SMD's radii (but at least 2 Å for metals), then converged the lowest candidates, followed each saddle downhill to both its ends by relaxations in short steps, and gave the vibrations, by differences of its forces. Its basis is def2-SVP on H to F, and def2-TZVP on heavier atoms without the main groups' f functions, with diffuse functions on N, chalcogens and halogens. Every structure, vibration and energy here is from DFT or beyond. ", "energies": "Final energies are single points by PySCF, in the def2-TZVPD basis with density fitting, in SMD's continuum of water at 25 °C, with SMD18's radii for Br and I and at least 2 Å for each metal. Elements past Kr have def2's scalar-relativistic core potentials, and there is no other relativity, no spin–orbit coupling and no counterpoise correction. The second continuum is C-PCM, with 1.2 times the van der Waals radii (1.32 Å for H, and at least 2.4 Å for metals) and no surface tensions. The values in a vacuum are on the same structures. There most ions with two or more negative charges don't bind their last electrons, which only the basis holds in. CCSD(T) is a composite estimate of its basis limit in a vacuum, with ωB97M-V's solvation energy added: Hartree–Fock in quadruple zeta, MP2's correlation extrapolated from triple and quadruple zeta (both by PySCF), and Psi4's DLPNO-CCSD(T) less its local MP2 in triple zeta, with its normal cut-offs, but for a tight one on pairs and looser ones on triples. The bases are jun-cc-pV(n+d)Z for H, B to F and Al to Cl, cc-pwCVnZ for the d block, and aug-cc-pwCVnZ less its highest diffuse shell for the heavier p block, with core potentials from Cu on. The d block's outer cores and the heavier p block's d shells are correlated, and other cores are frozen. On 14 small reactions of ours, the local approximation was 0.014 eV (0.6% of their mean size) from canonical CCSD(T) on average, and at most 0.04 eV (3%), and bound every complex a little too weakly.", "charges_and_bond_orders": "Charges, Wiberg's bond orders (both in intrinsic atomic orbitals) and frontier levels are ωB97M-V's in SMD. Atoms are numbered by their lines in that point's own structure, and angles are in degrees.", "free_energies": "A free energy adds to each method's energy the zero-point and thermal terms of a rigid rotor and harmonic oscillator, with Grimme's free-rotor entropy for soft modes, at 1 mol/L. Each state is the lowest arrangement that was found for it, with no symmetry number or entropy of conformers, so values are for one bond. Changes of conformer and of hydrogen bonds, the moves of protons away from an intermediate's centre or within the reactants' and products' complexes, and a metal's uptake of water are all taken to be fast.", "barriers_and_rates": "The barrier is the largest rise in free energy along the path, from the separate reactants, their complex, or any intermediate that is reached before that rise's top. B3LYP-D4, with estimated thermal terms, judges which minima off the path are so reached. But where such a minimum seemed deep enough to raise the barrier, and its way in lay within about 30 kJ/mol of that top, ωB97M-V at 25 °C settles it for all methods. Every method's barrier is along the path that is lowest by ωB97M-V, which needn't be its own lowest. Rates are Eyring's, with no tunnelling or recrossing. The continuum is that of pure water at 25 °C at every temperature, which is a rough stand-in for a hot or concentrated bath, and its own entropy is counted in the energy. Bringing molecules together costs a gas's entropy here, so a barrier from the separate reactants probably grows too fast with temperature, by roughly 15 kJ/mol in 100 K, and these rates give no reliable activation energy."}, "known_errors": "These calculations missed their check against measurements, in every method. On 31 measured rates of molecules in water, ωB97M-V's barriers are 13 kJ/mol (17%) off on average, which is over a hundredfold in rate. It orders 49 of 53 clearly different pairs of molecules' rates rightly, but its differences are about as far off as the measured ones are large. Against 19 etch rates of Si, Ge and their compounds, each taken as one site's barrier, it's 27 kJ/mol (30%) off, and orders only 16 of 21 clear pairs rightly, so it doesn't predict selectivities. Its 22 activation energies are 30 kJ/mol (51%) too low on average. No molecule tested an oxidation, fluoride's attack on Si, or any bond of Si or Ge but Si–O, and nothing tested HfO₂, ZrO₂, a low-k film or any III–V compound but AlN. For Si–O bonds, ωB97M-V's barriers are 13 kJ/mol (19%) too high on average for four methylsiloxanes with H₃O⁺ and OH⁻, but 30 (30%) too low against six etch rates of silica. In our own tests, three new searches in place of the one, with an earlier and less thorough way of following them up, moved 102 barriers by 4 kJ/mol (6%) on average, 13 of them by over 10, and by at most 26. Converging and vibrating the structures again in a triple-zeta basis on every atom moved 21 smaller cases' barriers by 1.2 kJ/mol (1.4%) on average, and by at most 4. The forces leave out the grid's response. Adding it, on a finer grid, moved 34 structures' free energies by 0.3 kJ/mol on average (0.4% of a typical barrier), and by at most 3.", "separate_reactants": {"about": "The zero of every level is the cluster alone at 1 mol/L, and the etchant together with its waters at 13.8 mol/L, which is pure water's 55.3 shared among such clusters, each in the continuum.", "cluster": {"centre": "Si2", "centre's_charge": 2.02, "centre's_neighbours": [{"atoms": "Si2–O10", "group": "O(Si), which leaves", "length_ang": 1.638, "bond_order": 0.71, "charge": -1.01, "hydrogen_bonds_accepted": 0}, {"atoms": "Si2–F1", "group": "F", "length_ang": 1.573, "bond_order": 0.69, "charge": -0.54, "hydrogen_bonds_accepted": 0, "angle_from_the_leaving_atom": 112}, {"atoms": "Si2–O3", "group": "O(Si)", "length_ang": 1.638, "bond_order": 0.71, "charge": -1.01, "hydrogen_bonds_accepted": 0, "angle_from_the_leaving_atom": 107}, {"atoms": "Si2–O11", "group": "O(Si)", "length_ang": 1.638, "bond_order": 0.71, "charge": -1.01, "hydrogen_bonds_accepted": 0, "angle_from_the_leaving_atom": 107}], "highest_filled_eV": -12.175, "lowest_empty_eV": 0.788}, "etchant_with_its_waters": {"molecules": "4 H₂O", "highest_filled_eV": -11.552}}, "mechanism": "associative: the centre takes a new group, and the bond breaks afterwards", "lowest_path_found": [{"point": "the reactants' complex", "molecules": "Si₄H₃O₆F + 4 H₂O", "free_energy_at_25_C_kJ_per_mol": {"ωB97M-V": 21.6, "PBE0-D3(BJ)": 24.6, "r²SCAN-D4": 20.6, "LC-ωPBE-D3(BJ)": 23.6, "ωB97M-V in C-PCM": 22.8}, "energy_without_thermal_terms_by_ωB97M-V_kJ_per_mol": -24.0, "centre": "Si2", "centre's_charge": 2.0, "centre's_neighbours": [{"atoms": "Si2–O10", "group": "O(Si), which leaves", "length_ang": 1.639, "bond_order": 0.72, "charge": -1.01, "hydrogen_bonds_accepted": 0}, {"atoms": "Si2–F1", "group": "F", "length_ang": 1.575, "bond_order": 0.69, "charge": -0.54, "hydrogen_bonds_accepted": 0, "angle_from_the_leaving_atom": 112}, {"atoms": "Si2–O3", "group": "O(Si)", "length_ang": 1.634, "bond_order": 0.72, "charge": -1.01, "hydrogen_bonds_accepted": 0, "angle_from_the_leaving_atom": 107}, {"atoms": "Si2–O11", "group": "O(Si)", "length_ang": 1.636, "bond_order": 0.72, "charge": -1.01, "hydrogen_bonds_accepted": 0, "angle_from_the_leaving_atom": 107}]}, {"point": "saddle 1", "what": "Between the two ends of its descents, Si2–O14 forms.", "unstable_mode_per_cm": "71i", "that_mode_mostly_changes": ["Si2–O14"], "free_energy_at_25_C_kJ_per_mol": {"ωB97M-V": 29.5, "PBE0-D3(BJ)": 32.6, "r²SCAN-D4": 28.6, "LC-ωPBE-D3(BJ)": 32.1, "ωB97M-V in C-PCM": 31.8}, "energy_without_thermal_terms_by_ωB97M-V_kJ_per_mol": -18.7, "centre": "Si2", "centre's_charge": 1.97, "centre's_neighbours": [{"atoms": "Si2–O10", "group": "O(Si), which leaves", "length_ang": 1.644, "bond_order": 0.7, "charge": -1.01, "hydrogen_bonds_accepted": 0}, {"atoms": "Si2–F1", "group": "F", "length_ang": 1.58, "bond_order": 0.68, "charge": -0.55, "hydrogen_bonds_accepted": 0, "angle_from_the_leaving_atom": 119}, {"atoms": "Si2–O3", "group": "O(Si)", "length_ang": 1.668, "bond_order": 0.67, "charge": -1.02, "hydrogen_bonds_accepted": 0, "angle_from_the_leaving_atom": 102}, {"atoms": "Si2–O11", "group": "O(Si)", "length_ang": 1.645, "bond_order": 0.7, "charge": -1.01, "hydrogen_bonds_accepted": 0, "angle_from_the_leaving_atom": 109}, {"atoms": "Si2–O14", "group": "OH₂", "length_ang": 2.552, "bond_order": 0.13, "charge": -0.73, "hydrogen_bonds_accepted": 1, "angle_from_the_leaving_atom": 77}]}, {"point": "intermediate 1", "what": "an adduct", "molecules": "Si₄H₅O₇F + 3 H₂O", "free_energy_at_25_C_kJ_per_mol": {"ωB97M-V": 12.8, "PBE0-D3(BJ)": 12.6, "r²SCAN-D4": 8.6, "LC-ωPBE-D3(BJ)": 9.6, "ωB97M-V in C-PCM": 20.3}, "energy_without_thermal_terms_by_ωB97M-V_kJ_per_mol": -36.9, "centre": "Si2", "centre's_charge": 1.93, "centre's_neighbours": [{"atoms": "Si2–O10", "group": "O(Si), which leaves", "length_ang": 1.692, "bond_order": 0.62, "charge": -1.01, "hydrogen_bonds_accepted": 1}, {"atoms": "Si2–F1", "group": "F", "length_ang": 1.627, "bond_order": 0.62, "charge": -0.58, "hydrogen_bonds_accepted": 0, "angle_from_the_leaving_atom": 119}, {"atoms": "Si2–O3", "group": "O(Si)", "length_ang": 1.742, "bond_order": 0.59, "charge": -1.02, "hydrogen_bonds_accepted": 0, "angle_from_the_leaving_atom": 96}, {"atoms": "Si2–O11", "group": "O(Si)", "length_ang": 1.685, "bond_order": 0.65, "charge": -1.02, "hydrogen_bonds_accepted": 0, "angle_from_the_leaving_atom": 108}, {"atoms": "Si2–O12", "group": "OH₂", "length_ang": 1.846, "bond_order": 0.45, "charge": -0.71, "hydrogen_bonds_accepted": 0, "angle_from_the_leaving_atom": 92}]}, {"point": "saddle 2", "what": "Between the two ends of its descents, H25 moves from O13 to O15.", "unstable_mode_per_cm": "490i", "that_mode_mostly_changes": ["O15–H25", "O13–H25"], "free_energy_at_25_C_kJ_per_mol": {"ωB97M-V": 24.5, "PBE0-D3(BJ)": 20.1, "r²SCAN-D4": 14.0, "LC-ωPBE-D3(BJ)": 19.3, "ωB97M-V in C-PCM": 32.6}, "energy_without_thermal_terms_by_ωB97M-V_kJ_per_mol": -22.3, "centre": "Si2", "centre's_charge": 1.93, "centre's_neighbours": [{"atoms": "Si2–O10", "group": "O(Si), which leaves", "length_ang": 1.684, "bond_order": 0.64, "charge": -1.02, "hydrogen_bonds_accepted": 0}, {"atoms": "Si2–F1", "group": "F", "length_ang": 1.643, "bond_order": 0.6, "charge": -0.59, "hydrogen_bonds_accepted": 0, "angle_from_the_leaving_atom": 114}, {"atoms": "Si2–O3", "group": "O(Si)", "length_ang": 1.714, "bond_order": 0.6, "charge": -1.01, "hydrogen_bonds_accepted": 1, "angle_from_the_leaving_atom": 107}, {"atoms": "Si2–O11", "group": "O(Si)", "length_ang": 1.752, "bond_order": 0.58, "charge": -1.02, "hydrogen_bonds_accepted": 0, "angle_from_the_leaving_atom": 97}, {"atoms": "Si2–O13", "group": "OH₂", "length_ang": 1.787, "bond_order": 0.52, "charge": -0.76, "hydrogen_bonds_accepted": 0, "angle_from_the_leaving_atom": 96}], "other_changing_bonds": [{"atoms": "O13–H25", "length_ang": 1.189, "bond_order": 0.43}, {"atoms": "O15–H25", "length_ang": 1.223, "bond_order": 0.4}]}, {"point": "intermediate 2", "what": "an adduct", "molecules": "Si₄H₄O₇F⁻ + H₃O⁺ + 2 H₂O", "free_energy_at_25_C_kJ_per_mol": {"ωB97M-V": 20.8, "PBE0-D3(BJ)": 18.3, "r²SCAN-D4": 11.4, "LC-ωPBE-D3(BJ)": 18.9, "ωB97M-V in C-PCM": 35.3}, "energy_without_thermal_terms_by_ωB97M-V_kJ_per_mol": -38.2, "centre": "Si2", "centre's_charge": 1.9, "centre's_neighbours": [{"atoms": "Si2–O10", "group": "O(Si), which leaves", "length_ang": 1.785, "bond_order": 0.54, "charge": -1.04, "hydrogen_bonds_accepted": 0}, {"atoms": "Si2–F1", "group": "F", "length_ang": 1.714, "bond_order": 0.49, "charge": -0.61, "hydrogen_bonds_accepted": 1, "angle_from_the_leaving_atom": 174}, {"atoms": "Si2–O3", "group": "O(Si)", "length_ang": 1.708, "bond_order": 0.61, "charge": -1.01, "hydrogen_bonds_accepted": 1, "angle_from_the_leaving_atom": 93}, {"atoms": "Si2–O11", "group": "O(Si)", "length_ang": 1.695, "bond_order": 0.65, "charge": -1.01, "hydrogen_bonds_accepted": 0, "angle_from_the_leaving_atom": 92}, {"atoms": "Si2–O13", "group": "OH", "length_ang": 1.687, "bond_order": 0.69, "charge": -0.84, "hydrogen_bonds_accepted": 1, "angle_from_the_leaving_atom": 88}]}, {"point": "saddle 3", "what": "Between the two ends of its descents, Si2–O10 breaks and H26 moves from O15 to O10.", "unstable_mode_per_cm": "568i", "that_mode_mostly_changes": ["O10–H26", "O15–H26"], "free_energy_at_25_C_kJ_per_mol": {"ωB97M-V": 16.9, "PBE0-D3(BJ)": 13.1, "r²SCAN-D4": 5.9, "LC-ωPBE-D3(BJ)": 12.7, "ωB97M-V in C-PCM": 23.2}, "energy_without_thermal_terms_by_ωB97M-V_kJ_per_mol": -24.4, "note": "By ωB97M-V, with the thermal terms, it lies under a neighbouring minimum, and so is no barrier from that side.", "centre": "Si2", "centre's_charge": 1.92, "centre's_neighbours": [{"atoms": "Si2–O10", "group": "O(Si), which leaves", "length_ang": 2.016, "bond_order": 0.34, "charge": -0.94, "hydrogen_bonds_accepted": 1}, {"atoms": "Si2–F1", "group": "F", "length_ang": 1.676, "bond_order": 0.54, "charge": -0.63, "hydrogen_bonds_accepted": 0, "angle_from_the_leaving_atom": 176}, {"atoms": "Si2–O3", "group": "O(Si)", "length_ang": 1.685, "bond_order": 0.63, "charge": -1.0, "hydrogen_bonds_accepted": 1, "angle_from_the_leaving_atom": 88}, {"atoms": "Si2–O11", "group": "O(Si)", "length_ang": 1.667, "bond_order": 0.67, "charge": -1.01, "hydrogen_bonds_accepted": 0, "angle_from_the_leaving_atom": 89}, {"atoms": "Si2–O13", "group": "OH", "length_ang": 1.644, "bond_order": 0.77, "charge": -0.89, "hydrogen_bonds_accepted": 0, "angle_from_the_leaving_atom": 82}], "other_changing_bonds": [{"atoms": "O10–H26", "length_ang": 1.231, "bond_order": 0.39}, {"atoms": "O15–H26", "length_ang": 1.188, "bond_order": 0.44}]}, {"point": "the products' complex", "molecules": "Si₄H₅O₇F + 3 H₂O", "free_energy_at_25_C_kJ_per_mol": {"ωB97M-V": -63.9, "PBE0-D3(BJ)": -72.2, "r²SCAN-D4": -76.4, "LC-ωPBE-D3(BJ)": -66.0, "ωB97M-V in C-PCM": -62.9}, "energy_without_thermal_terms_by_ωB97M-V_kJ_per_mol": -109.6, "centre": "Si2", "centre's_charge": 2.0, "centre's_neighbours": [{"atoms": "Si2–O10", "group": "OH(Si), which leaves", "length_ang": 4.357, "bond_order": 0, "charge": -0.91, "hydrogen_bonds_accepted": 1}, {"atoms": "Si2–F1", "group": "F", "length_ang": 1.599, "bond_order": 0.64, "charge": -0.57, "hydrogen_bonds_accepted": 0}, {"atoms": "Si2–O3", "group": "O(Si)", "length_ang": 1.635, "bond_order": 0.72, "charge": -1.01, "hydrogen_bonds_accepted": 0}, {"atoms": "Si2–O11", "group": "O(Si)", "length_ang": 1.636, "bond_order": 0.71, "charge": -1.02, "hydrogen_bonds_accepted": 0}, {"atoms": "Si2–O13", "group": "OH", "length_ang": 1.603, "bond_order": 0.82, "charge": -0.92, "hydrogen_bonds_accepted": 1}]}], "barrier": {"at_25_C_kJ_per_mol": {"ωB97M-V": 29.5, "PBE0-D3(BJ)": 32.6, "r²SCAN-D4": 28.6, "LC-ωPBE-D3(BJ)": 32.1, "ωB97M-V in C-PCM": 35.3}, "range_over_the_methods_kJ_per_mol": 6.7, "that_range_as_percent_of_ωB97M-V's_barrier": 23, "by_ωB97M-V_it_runs": "from the separate reactants to saddle 1", "its_parts_by_ωB97M-V_kJ_per_mol": {"energy_in_a_vacuum": -25.8, "the_continuum": 7.1, "zero_point_energy": 4.7, "thermal_enthalpy": 1.8, "minus_T_times_entropy": 41.7}, "the_same_rise_by_the_structures'_B3LYP-D4_kJ_per_mol": 23.5}, "rates": [{"celsius": 25, "barrier_by_ωB97M-V_kJ_per_mol": 29.5, "log10_of_the_rate_per_second_in_pure_water": {"ωB97M-V": 7.6, "PBE0-D3(BJ)": 7.1, "r²SCAN-D4": 7.8, "LC-ωPBE-D3(BJ)": 7.2, "ωB97M-V in C-PCM": 6.6}}, {"celsius": 80, "barrier_by_ωB97M-V_kJ_per_mol": 38.1, "log10_of_the_rate_per_second_in_pure_water": {"ωB97M-V": 7.2, "PBE0-D3(BJ)": 6.8, "r²SCAN-D4": 7.4, "LC-ωPBE-D3(BJ)": 6.9, "ωB97M-V in C-PCM": 6.2}}, {"celsius": 160, "barrier_by_ωB97M-V_kJ_per_mol": 50.5, "log10_of_the_rate_per_second_in_pure_water": {"ωB97M-V": 6.9, "PBE0-D3(BJ)": 6.5, "r²SCAN-D4": 7.0, "LC-ωPBE-D3(BJ)": 6.6, "ωB97M-V in C-PCM": 5.8}}], "net_reaction": {"about": "That bond's reaction with the neutral reagent, between separate molecules in the continuum with no explicit water, each at 1 mol/L but for water, which is pure. Against eight measured equilibria, ωB97M-V's net reactions are 28 kJ/mol (109%) too favourable for the four in which HF replaces a borate's OH, and 6 (47%) off on average for the rest.", "smiles": "F[Si]12O[SiH]3O[SiH](O[SiH](O3)O1)O2 + O >> O[SiH]1O[SiH]2O[SiH](O1)O[Si](O)(F)O2", "free_energy_at_25_C_kJ_per_mol": {"ωB97M-V": -59.5, "PBE0-D3(BJ)": -63.2, "r²SCAN-D4": -66.3, "LC-ωPBE-D3(BJ)": -59.0, "CCSD(T)": -62.3, "ωB97M-V in C-PCM": -60.2}, "energy_without_thermal_terms_by_ωB97M-V_kJ_per_mol": -81.6}, "other_saddles_or_held_points": {"about": "These are the structures' own B3LYP-D4 energies, with no thermal terms, above the reactants' complex. None is on the paths above.", "list": [{"between": ["intermediate 1", "an adduct"], "is_a_saddle": true, "energy_kJ_per_mol": 0.8, "changing_bonds_ang": ["Si–O 2.89"]}, {"between": ["intermediate 2", "an adduct"], "is_a_saddle": true, "energy_kJ_per_mol": 4.2, "changing_bonds_ang": ["Si–O 2.77", "O–H 1.30", "O–H 1.13"]}, {"between": ["the products' complex", "intermediate 1"], "is_a_saddle": true, "energy_kJ_per_mol": 7.1, "changing_bonds_ang": ["Si–O 1.89", "O–H 1.47", "O–H 1.52", "O–H 1.04", "O–H 1.05"]}, {"between": ["the products' complex", "an adduct"], "is_a_saddle": true, "energy_kJ_per_mol": 11.0, "changing_bonds_ang": ["Si–O 1.93", "Si–O 1.98", "O–H 1.21", "O–H 1.74", "O–H 1.20"]}]}, "starts_in_the_search": 9135, "series": ["SiF with three bridges to a siloxane cage, in which what changes is the cage", "SiR with three bridges to the cage Si₄O₆, in which what changes is the group R on the centre", "SiF–O at a corner of the cage Si₄O₆, whose other corners bear H with each etchant"], "structures_ang": {"the separate cluster": ["F -0.163 0.864 -3.147", "Si -0.085 0.448 -1.631", "O 0.970 1.374 -0.787", "Si 1.143 1.030 0.836", "O -0.401 1.107 1.436", "Si -1.578 0.168 0.741", "O -0.970 -1.375 0.785", "Si 0.524 -1.666 0.128", "O 1.533 -0.581 0.873", "O 0.401 -1.105 -1.438", "O -1.532 0.581 -0.875", "H 2.094 1.893 1.518", "H -2.894 0.312 1.342", "H 0.960 -3.050 0.219"], "the reactants' complex": ["F -1.421 -2.505 0.692", "Si -0.534 -1.315 1.219", "O 0.881 -1.193 0.412", "Si 1.910 0.044 0.854", "O 0.995 1.422 0.799", "Si -0.451 1.476 1.598", "O -0.058 1.107 3.173", "Si 0.787 -0.287 3.473", "O 2.116 -0.214 2.492", "O -0.157 -1.493 2.805", "O -1.289 0.129 1.079", "O 1.390 0.464 -2.016", "O -0.935 1.881 -1.551", "O -0.082 -1.749 -2.738", "O -2.375 -0.398 -2.067", "H 3.184 0.082 0.162", "H -1.186 2.721 1.471", "H 1.089 -0.509 4.879", "H -1.939 0.460 -1.834", "H 1.966 0.731 -2.748", "H -1.058 2.557 -2.235", "H -0.049 1.484 -1.736", "H 0.953 -0.371 -2.316", "H 0.080 -2.492 -2.138", "H -0.952 -1.373 -2.455", "H -2.864 -0.659 -1.273"], "saddle 1": ["F -1.661 1.949 1.600", "Si -0.386 1.597 0.737", "O 0.767 2.658 1.308", "Si 2.285 2.635 0.658", "O 2.051 2.836 -0.976", "Si 0.993 1.807 -1.727", "O 1.548 0.282 -1.369", "Si 1.801 -0.128 0.223", "O 2.793 1.061 0.813", "O 0.337 0.138 0.957", "O -0.423 1.943 -0.871", "O -0.319 -3.332 0.112", "O -0.994 -1.611 -1.907", "O -2.183 -0.049 -0.022", "O -2.026 -2.054 1.856", "H 3.200 3.606 1.240", "H 0.835 2.053 -3.152", "H 2.316 -1.474 0.409", "H -0.918 -2.958 0.806", "H -0.714 -2.300 -1.253", "H -0.166 -1.205 -2.206", "H -1.811 -0.556 -0.790", "H -3.019 0.333 -0.330", "H -0.595 -4.254 0.007", "H -2.159 -1.281 1.256", "H -1.553 -1.697 2.623"], "intermediate 1": ["F -2.061 1.499 -0.311", "Si -1.068 0.220 -0.465", "O -1.146 0.387 -2.197", "Si -0.253 -0.461 -3.258", "O -0.544 -2.067 -2.918", "Si -0.402 -2.478 -1.318", "O 1.153 -2.048 -0.907", "Si 1.654 -0.490 -1.193", "O 1.333 -0.224 -2.794", "O 0.602 0.463 -0.347", "O -1.364 -1.438 -0.486", "O -1.243 0.113 1.369", "O 1.409 2.696 1.183", "O 0.138 -1.837 2.465", "O -0.796 2.281 2.714", "H -0.475 -0.140 -4.663", "H -0.691 -3.882 -1.056", "H 3.047 -0.259 -0.834", "H -1.120 0.966 1.911", "H -0.711 -0.621 1.806", "H 1.420 3.476 0.607", "H 1.204 1.945 0.587", "H 0.944 -2.027 1.958", "H 0.451 -1.627 3.359", "H -0.003 2.594 2.208", "H -1.477 2.958 2.579"], "saddle 2": ["F -1.042 -1.778 -2.596", "Si -0.601 -0.693 -1.443", "O -1.080 -0.241 0.139", "Si -0.972 1.309 0.675", "O -1.998 2.211 -0.255", "Si -1.777 2.034 -1.900", "O -0.223 2.588 -2.154", "Si 0.975 1.747 -1.382", "O 0.562 1.810 0.238", "O 0.799 0.172 -1.798", "O -1.727 0.436 -2.171", "O -1.188 -1.828 2.495", "O 0.237 -2.069 -0.671", "O 2.487 0.365 1.836", "O 1.304 -1.998 1.488", "H -1.212 1.447 2.105", "H -2.764 2.776 -2.676", "H 2.308 2.279 -1.633", "H -1.667 -2.670 2.514", "H 1.772 -1.122 1.624", "H -1.395 -1.430 1.625", "H 0.602 -2.753 -1.252", "H 3.364 0.414 1.425", "H 1.934 0.993 1.331", "H 0.807 -2.016 0.371", "H 0.495 -1.983 2.065"], "intermediate 2": ["F 1.702 -0.648 -0.089", "Si 0.479 0.478 -0.509", "O -0.377 0.135 0.928", "Si -0.825 1.334 1.964", "O 0.519 2.294 2.145", "Si 1.193 2.992 0.790", "O -0.059 3.819 0.083", "Si -1.373 2.871 -0.318", "O -1.914 2.279 1.148", "O -0.776 1.594 -1.115", "O 1.563 1.747 -0.207", "O 2.099 -3.331 -0.361", "O 0.243 -0.459 -1.892", "O -0.227 -2.977 -1.362", "O -1.520 -2.428 0.776", "H -1.341 0.834 3.232", "H 2.329 3.849 1.109", "H -2.407 3.630 -1.015", "H 2.800 -3.567 -0.989", "H 2.184 -2.364 -0.221", "H -0.064 -2.030 -1.691", "H -0.434 -0.081 -2.475", "H -0.815 -2.848 -0.523", "H 0.695 -3.266 -1.009", "H -1.192 -1.513 0.934", "H -2.481 -2.343 0.668"], "saddle 3": ["F -1.100 -2.785 -0.141", "Si -0.534 -1.277 -0.601", "O 0.559 -1.175 0.677", "Si 2.188 -0.991 0.496", "O 2.600 -1.944 -0.798", "Si 1.855 -1.673 -2.260", "O 2.100 -0.064 -2.568", "Si 1.581 0.996 -1.403", "O 2.414 0.561 -0.031", "O 0.015 0.595 -1.111", "O 0.251 -1.833 -1.963", "O -0.734 -0.118 2.963", "O -2.032 -0.599 -0.600", "O -2.406 1.741 1.899", "O -1.587 2.296 -0.485", "H 2.938 -1.301 1.705", "H 2.348 -2.538 -3.323", "H 1.795 2.393 -1.765", "H -1.198 -0.840 3.414", "H -1.807 1.066 2.314", "H -2.736 -1.211 -0.340", "H -0.260 -0.546 2.221", "H -1.900 2.112 0.471", "H -2.396 2.502 2.500", "H -1.156 3.167 -0.479", "H -0.797 1.463 -0.792"], "the products' complex": ["F -3.141 -0.183 -2.082", "Si -1.768 -0.008 -1.281", "O -1.247 1.521 -1.533", "Si -0.931 2.716 -0.437", "O -1.945 2.392 0.831", "Si -1.813 0.901 1.542", "O -0.239 0.777 1.987", "Si 1.121 1.472 1.344", "O 0.583 2.489 0.154", "O 2.092 0.336 0.711", "O -2.093 -0.167 0.314", "O 1.570 -2.316 1.483", "O -0.689 -1.070 -1.808", "O 1.983 -0.235 -1.837", "O -0.090 -3.171 -0.477", "H -1.114 4.041 -1.013", "H -2.730 0.697 2.655", "H 1.827 2.207 2.393", "H 2.405 -2.809 1.510", "H 1.825 -1.393 1.264", "H 2.069 0.144 -0.282", "H -0.490 -1.926 -1.280", "H 1.047 -0.500 -1.974", "H 2.113 0.545 -2.400", "H 0.516 -2.889 0.260", "H -0.859 -3.571 -0.043"]}, "run_times": ["search by a learned potential (OrbMol-v2) plus a model of solvation (26 atoms): 607 s on 32 vCPUs (AMD EPYC).", "convergence of saddles, with the descents to their ends, by B3LYP-D4 in C-PCM water, in PySCF, 7 runs (26 atoms): 642 to 1,828 s each on 16 vCPUs (AMD EPYC, Intel Xeon).", "relaxation of the lowest candidates by B3LYP-D4 in C-PCM water, in PySCF, 4 runs (26 atoms): 488 to 642 s each on 16 vCPUs (AMD EPYC, Intel Xeon).", "vibrations by B3LYP-D4 in C-PCM water, in PySCF, 7 runs (26 atoms): 513 to 899 s each on 32 vCPUs (AMD EPYC, Intel Xeon).", "def2-TZVPD single points in PySCF, in four functionals in SMD water, and in ωB97M-V also in C-PCM and a vacuum, 11 runs (26 atoms): 667 to 1,129 s each on 8 vCPUs (AMD EPYC, Intel Xeon).", "search by a learned potential (OrbMol-v2) plus a model of solvation, 3 runs (12 to 17 atoms): 17 to 287 s each on 16 vCPUs (AMD EPYC, Intel Xeon).", "relaxation of the lowest candidates by B3LYP-D4 in C-PCM water, in PySCF, 2 runs (14 to 17 atoms): 42 to 243 s each on 8 vCPUs (AMD EPYC).", "vibrations by B3LYP-D4 in C-PCM water, in PySCF, 2 runs (14 to 17 atoms): 225 to 376 s each on 16 vCPUs (AMD EPYC).", "relaxation of the lowest candidates by B3LYP-D4 in C-PCM water, in PySCF, 2 runs (3 to 12 atoms): 17 to 133 s each on 4 vCPUs (AMD EPYC).", "vibrations by B3LYP-D4 in C-PCM water, in PySCF, 2 runs (3 to 12 atoms): 7 to 235 s each on 4 vCPUs (AMD EPYC, Intel Xeon).", "search by a learned potential (OrbMol-v2) plus a model of solvation (3 atoms): 10 s on 4 vCPUs (AMD EPYC).", "def2-TZVPD single points in PySCF, in four functionals in SMD water, and in ωB97M-V also in C-PCM and a vacuum, 4 runs (3 to 17 atoms): 18 to 561 s each on 4 vCPUs (AMD EPYC)."]}